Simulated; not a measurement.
{"formula": "TiPt8", "space_group": "I4/mmm", "property": "surface energy and work function", "of": {"face": "(1 1 0)", "termination": "3 Pt, with TiPt2 at 1.93 Å beneath it as cut"}, "method": {"name": "r²SCAN on a slab", "program": "dft", "known_error": "In our r²SCAN tests, work functions were 0.2 eV too low on average and up to 0.7 (37 faces of 16 crystals), and five elements' mean surface energies within 21% of measurement; compounds' are untested."}, "notes": ["The surface stress is rough: in our test on one face of a metal, it went from 0.8 to 1.9 N/m with the mesh and the thickness.", "The cut breaks 51.9 Pt–Pt (2.81 to 2.86 Å) bonds per nm², for the two new faces together.", "The slab is bare and stoichiometric. A learned potential (PET-OMat) chose its cut and starting positions, from which r²SCAN relaxed it. A reconstruction may have been missed, and no other thickness was tried.", "The values leave out spin–orbit coupling."], "values": {"surface_energy_J_per_m2": 1.9, "work_function_eV": 5.39, "tensile_surface_stress_averaged_over_directions_N_per_m": 2.2, "outer_atoms_move_out_from_slab_middle_A": {"Pt": -0.06}}, "structure": {"cell": {"a": 8.346, "c": 3.915}, "sites": [["Ti", "2a", 0, 0, 0], ["Pt", "8h", 0.3382, 0.3382, 0], ["Pt", "8i", 0.3289, 0, 0]], "relaxed_in": "r²SCAN", "starting_structure": "a measured one from the Crystallography Open Database", "slab": {"atoms": 27, "thickness_A": 17.7, "surface_cell": {"a": 3.92, "b": 6.22, "gamma": 71.6}}}, "ground_state": {"method": "r²SCAN", "program": "dft", "energy_above_hull_meV_per_atom": 0, "magnetic_order": "none"}, "run_times": {"this_property": ["The learned potential PET-OMat, first guess at the structure, which DFT may not use (9 atoms): 7 s on 4 vCPUs (Intel Xeon).", "The learned potential PET-OMat, screening and relaxations of candidate slabs, 3 runs (at most 112 atoms): from 39 s (1 face) to 1.8 min (12 faces) on 16 vCPUs, summing to 3.1 min.", "r²SCAN relaxation in a fixed cell, 3 runs (cell with vacuum): from 90 s (27 atoms, 50 k-points, 5 steps) to 5.7 min (45 atoms, 25 k-points, 4 steps) on 16 vCPUs (AMD EPYC), summing to 8.8 min.", "r²SCAN single point, 3 runs (cell with vacuum): from 60 s (27 atoms, 98 k-points) to 1.9 min (27 atoms, 126 k-points) on 16 vCPUs (AMD EPYC), summing to 4.0 min.", "r²SCAN single point, 3 runs (9 atoms): from 59 s (1,421 k-points) to 2.6 min (1,568 k-points) on 4 vCPUs (AMD EPYC), summing to 5.0 min.", "Together these used 4.6 vCPU-hours.", "These runs were for 3 cuts of its faces together."]}}